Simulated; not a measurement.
{"formula": "NiCuZn2", "space_group": "P4/mmm", "property": "orbital make-up of the electronic states", "method": {"name": "r²SCAN, with Löwdin's projections of the states", "program": "our DFT code", "known_error": "In our tests on 61 crystals, our DFT code and VASP agreed within 0.05 eV on a centre and 1 point on a share nine times in ten, but another choice of orbitals often changes a share by 10 to 60% of itself, and typically moves a centre by 0.1 eV, or by 0.3 for an early metal's d and 0.7 for a metal's p."}, "notes": ["Our DFT code projects the states on free atoms' orbitals, made orthogonal by Löwdin's method, and our own script averages over energy, so counts and shares are approximate.", "A shell's centre is the mean energy of the middle 80% of its filled states, over all its element's atoms, and its marks are the means around their 10% and 90% points. Its count includes its share of the bonds, so a formally empty shell has one too.", "In our tests against measurement (in arXiv:1505.05245 and arXiv:2007.11150), r²SCAN put the d states of Zn and Cd 1.6 to 3.2 eV too high.", "Energies are from the Fermi level, and states are counted down to −12 eV, or −17 for Zn 3d. A shell may have gaps between its marks, so its centre is a mean and needn't be a level. Weight in a distant band can pull a mark far out, and the centre too.", "Densities of states are of both spins, and are converged to about 5%, except beside narrow peaks and in dips. Those at the Fermi level are averaged over about 0.1 eV, so beside a steep edge they take in its tail."], "caution": "Some of these results are doubtful; see the notes after them.", "values": {"filled_shells": {"Ni 3d": {"electrons_per_atom": 9.1, "centre_eV": -1.78, "lower_mark_eV": -3.3, "upper_mark_eV": -0.9}, "Cu 3d": {"electrons_per_atom": 9.8, "centre_eV": -3.49, "lower_mark_eV": -4.6, "upper_mark_eV": -2.3}, "Zn 3d": {"electrons_per_atom": 10.0, "centre_eV": -7.69, "lower_mark_eV": -8.2, "upper_mark_eV": -7.0}}, "states_at_the_fermi_level_per_eV_per_atom": 0.42, "mean_states_per_eV_per_atom_in_ranges_from_the_fermi_level": {"−1.5 to 0 eV": 0.63, "−0.3 to 0 eV": 0.47, "0 to 0.3 eV": 0.38, "0 to 1.5 eV": 0.29}, "shares_at_the_fermi_level_percent": {"Ni 3d": 41, "Cu 3d": 6, "Zn 3d": 1, "the rest": 51}, "states_at_the_fermi_level_per_eV_per_atom_of_its_element": {"Ni 3d": 0.69, "Cu 3d": 0.11, "Zn 3d": 0.01}}, "structure": {"cell": {"a": 3.779, "c": 3.358}, "sites": [["Ni", "1a", 0, 0, 0], ["Cu", "1c", 0.5, 0.5, 0], ["Zn", "2e", 0, 0.5, 0.5]], "relaxed_in": "r²SCAN", "starting_structure": "a calculated one from the Alexandria database"}, "ground_state": {"method": "r²SCAN", "program": "our DFT code", "energy_above_hull_meV_per_atom": 10, "magnetic_order": "none"}, "notes_on_the_results": {"notes": ["Within 1.5 eV of the Fermi level the density of states, per eV and atom and averaged over about 0.1 eV, is highest (1.26) at the lower end of that range. Within 1.5 eV of the Fermi level it is lowest (0.21) at the upper end of that range.", "The rest of the states lies in shells that aren't named, such as most elements' outer s, or in no orbital, as between the atoms. At the Fermi level it is so large that the named shells are a poor description. Most metals' empty p shells aren't projected on, so their neighbours' counts and shares take in part of that weight.", "The remaining notes are on the crystal's structure and ground state.", "The crystal's relaxation began in space group Pmm2 with 4 atoms in the primitive cell, and ended within 0.03 Å of the higher symmetry of space group P4/mmm."]}, "run_times": {"this_property": ["Our DFT code, r²SCAN single point with density of states (4 atoms, 891 k-points, 5,780-point k-mesh for the density of states): 40 s on 4 vCPUs (Intel Xeon)."]}}